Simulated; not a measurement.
{"formula": "Na2YbGeO4", "space_group": "I-42m", "property": "refractive index and optical absorption", "method": {"name": "r²SCAN by independent particles, moved to HSE06's gap, without excitons, local fields, phonons or spin–orbit coupling", "program": "dft"}, "notes": ["The remaining notes are on the crystal's structure and ground state.", "r²SCAN binds trivalent Yb too weakly, by about 0.6 eV for each Yb atom beyond its usual error, and divalent YbCl₂ by 0.4, in our tests against measurement.", "r²SCAN puts ytterbium's filled 4f states too high, so the real gap may be much wider than r²SCAN's."], "caution": "Some of these results are doubtful; see the notes after them.", "values": {"refractive_index_at_589_nm": null, "onset_of_direct_absorption_at_1_per_μm_eV": null}, "structure": {"cell": {"a": 4.815, "c": 10.295}, "sites": [["Na", "4d", 0, 0.5, 0.25], ["Yb", "2a", 0, 0, 0], ["Ge", "2b", 0, 0, 0.5], ["O", "8i", 0.2108, 0.2108, 0.3979]], "relaxed_in": "r²SCAN", "starting_structure": "a calculated one from the Alexandria database"}, "ground_state": {"method": "r²SCAN", "program": "dft", "energy_above_hull_meV_per_atom": 146, "magnetic_order": "none"}, "notes_on_the_results": {"notes": ["The unshifted direct gap is under 0.15 eV. The dipoles grow as one over that gap, and a shift doesn't shrink them, so the absorption near the edge can be far too high. So none of the figures in these notes is given as a value.", "Optical spectrum by independent particles, in the DFT code with r²SCAN, without excitons, local fields, phonons or spin–orbit coupling. Every transition is moved up by 1.13 eV, which makes the least direct gap 1.19 eV, as in HSE06. The band gap in HSE06 is 1.02 eV, and without phonons nothing is absorbed between the two.", "The transition across r²SCAN's least direct gap, at Γ, is forbidden or nearly so: its Kane energy 2|p|²/m is under 0.01 eV. No transition at that point up to 3.0 eV higher has a mean Kane energy of 1 eV.", "Averaged over polarisations, absorption reaches 1 per μm (10⁴ cm⁻¹) at 1.19 eV, which is 0.17 eV above the band gap of 1.02 eV, and 10 per μm at 1.76 eV. At 589 nm (2.10 eV) it is 29 per μm.", "The polarisations' onsets lie close together: their spread, from where one reaches 1 per μm to where all do, is 0.03 eV.", "Up to 8 eV, the mean ε₂, smoothed by 0.1 eV, has peaks of 10 at 1.9 eV, 1.3 at 4.2 eV and 1.7 at 6.2 eV.", "With the ions held, the mean permittivity is 4.81 in the static limit, for a long-wave index of 2.19 and a birefringence of 0.047. At 589 nm the mean refractive index is 1.22 (1.21 across c and 1.25 along c), with a birefringence of 0.036. That photon's energy lies above the direct gap, so the index there is the real part of a complex one, and can change fast with the wavelength. The mean index doesn't rise from 656 nm to 486, where it is 2.04 and 1.22, so it has no Abbe number.", "Sunlight (AM1.5G) offers 47.2 mA/cm² above the band gap of 1.02 eV, of which a film 500 nm thick on a mirror, with no reflection at its front, absorbs 39.1 by direct transitions. With only the radiative loss of a perfect absorber with that gap, the film's efficiency would be 26.0%.", "The shift exceeds the gap that it corrects, so the strength of the absorption near the edge is uncertain. r²SCAN misplaces the f levels of Yb, so the transitions from or to them are unreliable.", "The remaining notes are on the crystal's structure and ground state.", "Spin–orbit coupling takes the ground state's density of states at the Fermi level from 0.00 to 2.64 per eV per atom."], "on_the_method": {"known_error": "Our tests don't cover a spectrum that fails its checks."}}, "run_times": {"this_property": ["HSE06 single point with band energies (8 atoms, 147 k-points, bands at 4 k-points): 15 min on 16 vCPUs (AMD EPYC).", "r²SCAN single point with independent-particle optics (8 atoms, 600 k-points, 71 bands, k·p interpolation between the k-points): 36 s on 4 vCPUs (AMD EPYC).", "r²SCAN single point with independent-particle optics (8 atoms, 600 k-points, 1 k-point for the optics, 15 empty bands): 22 s on 4 vCPUs (AMD EPYC).", "Together these used 4.1 vCPU-hours."]}}